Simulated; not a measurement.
{"material": "amorphous SiO₂/largely crystalline HfO₂ with an oxide layer of 50% Bi and 50% La", "family": "dipole layers between amorphous silica and largely crystalline hafnia", "design": {"dopant": "La", "codopant": "Bi", "share": 50}, "added_cations_1e14_per_cm2": {"Bi": 3.63, "La": 3.63}, "method": "Learned potentials made this structure. NEP89 quenched the two films, and PET-MAD relaxed them, and then, with every mass set to 25 u, melted the middle of the stack at 5000 K, held it at 3200 K for 4.5 ps, cooled it to 1400 K in 9 ps and then to 100 K, and relaxed it. r²SCAN at 500 eV (PAW, Γ point, dipole correction) then relaxed it for up to 12 steps, towards 0.12 eV/Å. Atoms tagged 0 stayed where the potentials put them, and those tagged 2 moved as one body. The undoped stacks' and crystalline oxides' values were calculated beforehand in the DFT code, with the same PAW files. A threshold shift is the vacuum step of a blank, which is the same stack with a layer of HfO₂, less this stack's.", "check_against_measurements": "This method missed its check: for six elements, differences between mean shifts were 0.32 V off, where 0.25 was allowed and predicting no change gives 0.44. That supports a large change's direction, and not its size. The other quantities are unchecked. No measured shift was compared for Bi.", "limits": "There is no silicon channel, gate metal or fixed charge, and the layer was put at the interface by hand. The potentials have no explicit long-range electrostatics. PET-MAD's energies favour large dipoles more than r²SCAN's do, so it probably exaggerates differences between layers. The slab's free faces can set its gap. The melt's height is fixed by an assumed volume for each oxide, which the added thickness mostly repeats.", "note": "This is one small glass. Its step scatters from glass to glass by 0.6 to 1.2 V, depending on the layer, so only the mean of many is a prediction. A state's shares are as the DFT code divides it among the atoms, and another division would give other shares.", "zero_of_the_shifts": "The blank only adds HfO₂ to HfO₂, which should shift nothing, yet its vacuum step lies 0.26 ± 0.05 V from that of the stack with no layer, for an unknown cause. So the zero of these shifts is unsure by about that much, and those from the blank were mostly more negative than the measured ones.", "threshold_shift_of_all_cells_V": {"mean": -0.727, "standard_error": 0.077, "cells": 128, "mean_from_the_stack_with_no_layer": -0.463}, "r2SCAN": {"vacuum_step_hafnia_less_silica_eV": -0.954, "slab_gap_eV": 3.152, "highest_filled_state_shares": {"O": 0.95, "Si": 0.0, "Hf": 0.05, "Bi": 0.0, "La": 0.0}, "lowest_empty_state_shares": {"O": 0.44, "Si": 0.02, "Hf": 0.04, "Bi": 0.49, "La": 0.01}, "threshold_shift_V": -0.748, "largest_force_left_eV_per_angstrom": 0.104, "dopants": {"Bi": {"effective_coordination_number": 3.73, "oxygen_bond_angstrom": 2.236, "share_of_its_oxygens_on_Si": 0.53, "share_of_its_oxygens_on_Hf": 0.47}, "La": {"effective_coordination_number": 5.29, "oxygen_bond_angstrom": 2.43, "share_of_its_oxygens_on_Si": 0.55, "share_of_its_oxygens_on_Hf": 0.45}}, "Si_O_Si_bridges": 41, "oxygens_on_one_Si": 14, "O_O_bonds": 0}, "structure_from_the_learned_potentials": {"cell_angstrom": [10.5, 10.5, 29.0], "elements": "O O O O O Si Si Si Si O Si Si O O O O O O O O Si Si O O Si Si O O O O Si O O Si Si O O Si O O Si Si Si Si O Si O O O O O O Si Si O O O Si O O O O O Si O O O O O Si O O Hf O Hf Hf Hf Hf O O O O O O O O O O O Hf O O O O O O O O O O O O O O Hf Hf Hf O O O O O Hf Hf Hf O O O O O Hf Hf Hf Hf Hf Hf O Hf O Hf Hf O O O O O Hf Hf O O Hf O O O O Bi Bi O O O O O O La O Bi O O La Bi O La La O", "tags": "01101001111001001110010101100011110000111111101110000111000000000011100122111121112121122122212112121221121221212121121212212222112211112122211211111111111111111111", "positions_angstrom": [[1.5, 6.109, 8.339], [3.215, 3.763, 10.41], [0.298, 6.635, 12.155], [9.453, 1.032, 5.012], [6.739, 7.172, 12.561], [4.208, 8.184, 6.017], [9.647, 2.476, 5.807], [7.964, 7.904, 13.208], [10.434, 8.044, 11.439], [5.5, 0.551, 10.98], [6.921, 3.564, 9.007], [3.072, 6.487, 8.205], [7.533, 4.379, 7.708], [10.413, 2.122, 14.449], [8.498, 3.562, 5.393], [2.8, 2.696, 7.331], [7.249, 1.878, 12.601], [1.931, 1.325, 9.463], [7.489, 9.166, 14.249], [9.347, 2.106, 7.37], [7.524, 4.675, 6.122], [0.408, 1.616, 10.001], [7.769, 8.031, 7.45], [5.187, 5.185, 11.587], [6.704, 9.218, 7.48], [0.054, 6.726, 8.708], [7.687, 0.943, 15.366], [3.265, 4.152, 5.247], [8.193, 6.123, 5.737], [9.105, 8.671, 5.21], [5.763, 1.326, 12.374], [9.699, 5.59, 9.465], [9.623, 0.678, 9.451], [9.535, 4.22, 10.362], [9.963, 10.041, 5.523], [0.976, 9.902, 5.004], [5.645, 8.907, 6.295], [2.952, 1.328, 8.196], [6.69, 1.922, 9.057], [0.059, 3.161, 9.656], [6.574, 10.38, 14.915], [1.385, 6.133, 13.27], [1.414, 9.072, 13.64], [4.383, 4.879, 10.225], [2.648, 5.405, 12.572], [2.338, 2.895, 5.774], [9.772, 4.21, 11.943], [3.751, 6.325, 9.692], [6.313, 5.166, 18.446], [3.351, 7.867, 7.37], [0.69, 3.065, 5.642], [9.98, 10.101, 7.145], [4.397, 5.188, 5.885], [5.766, 0.592, 9.376], [6.103, 9.512, 8.992], [5.64, 10.054, 16.23], [5.934, 4.643, 5.682], [2.359, 10.478, 5.619], [3.961, 5.355, 7.453], [3.424, 9.337, 5.197], [2.252, 0.192, 7.251], [2.692, 1.472, 5.024], [4.458, 0.77, 8.459], [8.807, 7.499, 6.344], [10.143, 7.243, 7.207], [4.354, 6.725, 5.27], [8.962, 8.551, 12.032], [7.982, 3.806, 10.175], [5.487, 4.222, 9.247], [9.003, 0.622, 7.927], [7.481, 0.161, 7.497], [0.057, 7.949, 9.827], [4.023, 5.077, 23.567], [5.173, 3.326, 23.992], [8.275, 8.398, 19.822], [5.586, 3.168, 18.661], [10.269, 5.185, 17.907], [1.185, 2.09, 15.964], [10.423, 3.336, 23.996], [4.86, 5.128, 14.448], [1.549, 6.876, 20.367], [1.852, 0.157, 16.423], [2.731, 3.334, 23.943], [10.384, 3.56, 16.618], [5.494, 5.078, 22.178], [1.873, 10.363, 20.135], [9.717, 9.277, 18.792], [5.493, 8.579, 22.176], [10.42, 10.335, 23.991], [6.012, 10.374, 18.458], [7.978, 10.334, 23.942], [8.02, 8.583, 21.984], [5.494, 1.581, 22.173], [4.596, 1.242, 19.012], [2.728, 10.331, 23.939], [2.779, 2.939, 15.174], [9.865, 6.457, 16.565], [2.772, 1.586, 21.984], [0.057, 9.475, 14.438], [2.771, 8.585, 21.979], [8.776, 7.016, 14.258], [5.17, 10.33, 23.989], [5.168, 6.828, 23.991], [9.239, 6.407, 19.346], [5.522, 7.053, 18.389], [1.359, 10.336, 22.466], [2.785, 1.875, 19.857], [8.022, 5.082, 21.986], [10.419, 6.832, 23.992], [2.75, 9.864, 14.033], [7.976, 6.836, 23.942], [4.501, 6.89, 16.752], [6.612, 3.33, 22.466], [0.825, 10.411, 18.239], [1.362, 3.336, 22.468], [1.512, 3.408, 20.403], [6.694, 3.394, 20.354], [8.023, 1.585, 21.985], [5.545, 0.362, 13.744], [7.98, 3.333, 23.943], [2.59, 5.125, 19.902], [4.021, 8.579, 23.564], [9.271, 8.583, 23.57], [7.78, 5.052, 19.873], [6.608, 6.83, 22.467], [9.274, 5.082, 23.57], [2.727, 6.835, 23.935], [4.026, 1.58, 23.567], [1.756, 5.146, 18.094], [8.586, 2.381, 16.892], [6.61, 10.331, 22.466], [0.243, 8.585, 22.18], [9.926, 0.864, 17.05], [6.894, 1.72, 17.89], [4.557, 8.981, 18.797], [3.945, 3.609, 19.726], [9.275, 1.585, 23.571], [2.81, 8.38, 19.794], [0.244, 1.588, 22.18], [2.772, 5.08, 21.982], [1.357, 6.834, 22.463], [4.634, 3.703, 16.953], [1.861, 7.511, 14.041], [0.242, 5.084, 22.178], [6.982, 10.037, 20.144], [3.344, 9.205, 16.052], [3.247, 5.111, 16.043], [1.885, 8.658, 18.045], [6.823, 6.902, 20.309], [1.017, 9.11, 12.041], [3.988, 6.63, 19.64], [0.487, 1.425, 11.59], [4.622, 2.461, 12.661], [9.228, 8.485, 16.164], [7.679, 3.606, 15.613], [4.707, 6.621, 12.925], [0.872, 5.126, 14.382], [1.657, 1.819, 18.256], [5.542, 2.996, 14.904], [2.55, 3.165, 12.278], [8.757, 3.855, 18.503], [9.351, 0.8, 13.028], [9.218, 4.622, 14.134], [7.136, 8.423, 18.055]]}, "structure_after_r2SCAN": {"cell_angstrom": [10.5, 10.5, 29.0], "elements": "O O O O O Si Si Si Si O Si Si O O O O O O O O Si Si O O Si Si O O O O Si O O Si Si O O Si O O Si Si Si Si O Si O O O O O O Si Si O O O Si O O O O O Si O O O O O Si O O Hf O Hf Hf Hf Hf O O O O O O O O O O O Hf O O O O O O O O O O O O O O Hf Hf Hf O O O O O Hf Hf Hf O O O O O Hf Hf Hf Hf Hf Hf O Hf O Hf Hf O O O O O Hf Hf O O Hf O O O O Bi Bi O O O O O O La O Bi O O La Bi O La La O", "tags": "01101001111001001110010101100011110000111111101110000111000000000011100122111121112121122122212112121221121221212121121212212222112211112122211211111111111111111111", "positions_angstrom": [[1.5, 6.109, 8.339], [3.151, 3.968, 10.383], [0.174, 7.138, 12.216], [9.453, 1.032, 5.012], [6.576, 7.988, 12.156], [4.208, 8.184, 6.017], [9.647, 2.476, 5.807], [7.83, 8.57, 12.899], [10.364, 8.438, 11.249], [5.421, 0.648, 10.993], [6.945, 3.556, 9.015], [3.072, 6.487, 8.205], [7.533, 4.379, 7.708], [10.596, 2.878, 14.208], [8.498, 3.562, 5.393], [2.8, 2.696, 7.331], [6.876, 2.38, 12.507], [1.938, 1.353, 9.452], [7.512, 9.909, 13.885], [9.347, 2.106, 7.37], [7.524, 4.675, 6.122], [0.436, 1.692, 9.974], [7.769, 8.031, 7.45], [5.206, 5.39, 11.598], [6.704, 9.218, 7.48], [0.065, 6.77, 8.692], [7.854, 1.495, 15.138], [3.265, 4.152, 5.247], [8.193, 6.123, 5.737], [9.105, 8.671, 5.21], [5.474, 1.615, 12.294], [9.68, 5.671, 9.458], [9.651, 0.738, 9.445], [9.568, 4.299, 10.325], [9.963, 10.041, 5.523], [0.976, 9.902, 5.004], [5.645, 8.907, 6.295], [2.952, 1.328, 8.196], [6.702, 1.92, 9.065], [0.092, 3.246, 9.615], [6.626, 11.031, 14.746], [1.539, 6.835, 13.103], [1.409, 9.806, 13.141], [4.411, 4.938, 10.236], [2.572, 5.971, 12.239], [2.338, 2.895, 5.774], [9.793, 4.359, 11.916], [3.858, 6.417, 9.646], [6.427, 6.027, 18.08], [3.351, 7.867, 7.37], [0.69, 3.065, 5.642], [9.98, 10.101, 7.145], [4.397, 5.188, 5.885], [5.75, 0.608, 9.394], [6.107, 9.527, 9.007], [5.795, 10.718, 16.11], [5.934, 4.643, 5.682], [2.359, 10.478, 5.619], [3.961, 5.355, 7.453], [3.424, 9.337, 5.197], [2.252, 0.192, 7.251], [2.692, 1.472, 5.024], [4.458, 0.77, 8.459], [8.807, 7.499, 6.344], [10.143, 7.243, 7.207], [4.354, 6.725, 5.27], [8.922, 9.035, 11.735], [8.041, 3.784, 10.158], [5.526, 4.222, 9.315], [9.003, 0.622, 7.927], [7.481, 0.161, 7.497], [0.026, 8.056, 9.691], [4.196, 5.914, 23.214], [5.346, 4.163, 23.639], [8.472, 9.215, 19.481], [5.739, 4.006, 18.192], [10.339, 5.996, 17.576], [1.38, 2.955, 15.692], [10.596, 4.172, 23.643], [4.815, 6.322, 14.072], [1.694, 7.729, 20.028], [1.997, 0.979, 15.979], [2.904, 4.17, 23.589], [10.453, 4.374, 16.28], [5.667, 5.914, 21.825], [2.01, 11.2, 19.768], [9.932, 10.013, 18.395], [5.666, 9.416, 21.822], [10.593, 11.171, 23.638], [6.169, 11.214, 18.192], [8.151, 11.17, 23.588], [8.193, 9.419, 21.631], [5.667, 2.417, 21.82], [4.758, 2.093, 18.684], [2.901, 11.167, 23.585], [2.9, 3.728, 14.693], [9.847, 7.198, 16.19], [2.945, 2.422, 21.63], [0.058, 10.092, 13.994], [2.944, 9.421, 21.626], [8.49, 7.645, 14.019], [5.343, 11.166, 23.635], [5.341, 7.664, 23.637], [9.38, 7.193, 19.021], [5.679, 7.926, 18.09], [1.532, 11.172, 22.112], [2.944, 2.715, 19.484], [8.194, 5.918, 21.633], [10.592, 7.668, 23.639], [2.65, 10.761, 13.453], [8.15, 7.672, 23.588], [4.643, 7.801, 16.457], [6.785, 4.166, 22.113], [1.015, 11.184, 17.866], [1.535, 4.172, 22.114], [1.672, 4.223, 20.052], [6.766, 4.238, 19.978], [8.196, 2.422, 21.632], [5.36, 0.761, 13.731], [8.153, 4.17, 23.59], [2.695, 5.97, 19.543], [4.194, 9.415, 23.211], [9.444, 9.419, 23.216], [7.871, 5.867, 19.518], [6.781, 7.666, 22.114], [9.447, 5.918, 23.217], [2.9, 7.671, 23.581], [4.199, 2.416, 23.214], [1.801, 6.019, 17.779], [8.706, 3.123, 16.539], [6.782, 11.167, 22.113], [0.416, 9.421, 21.826], [10.089, 1.675, 16.749], [7.069, 2.515, 17.589], [4.798, 9.8, 18.693], [4.02, 4.476, 19.112], [9.448, 2.421, 23.217], [2.981, 9.21, 19.448], [0.417, 2.425, 21.826], [2.945, 5.916, 21.628], [1.53, 7.67, 22.11], [5.009, 4.49, 16.348], [2.094, 8.311, 13.615], [0.416, 5.92, 21.824], [7.235, 10.879, 19.82], [3.45, 10.102, 15.399], [3.521, 6.029, 15.803], [2.162, 9.523, 17.649], [6.979, 7.739, 19.971], [1.045, 9.495, 11.578], [4.109, 7.431, 19.268], [0.52, 1.627, 11.572], [4.317, 2.716, 12.46], [9.222, 9.255, 15.813], [7.834, 4.17, 15.049], [4.568, 7.318, 12.198], [1.167, 6.002, 14.398], [1.851, 2.624, 17.855], [5.639, 4.142, 14.032], [2.271, 3.557, 12.283], [8.812, 4.666, 18.12], [9.201, 1.718, 12.94], [9.482, 5.485, 14.068], [7.341, 9.229, 17.743]]}, "run_times": ["melt and quench of 2 cells with the learned potential PET-MAD, 64 runs (164 atoms): 2,328 to 7,603 s each on 4 vCPUs (AMD EPYC, Intel Xeon).", "r²SCAN relaxation, 128 runs (164 atoms): 131 to 1,027 s each on 16 vCPUs (AMD EPYC, Intel Xeon).", "HSE06 single point, 4 runs (164 atoms): 417 to 1,067 s each on 16 vCPUs (AMD EPYC, Intel Xeon)."]}